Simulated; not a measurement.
{"formula": "ThICl", "space_group": "P2_1/m", "property": "relaxed structure and formation energy", "method": {"name": "r²SCAN+rVV10", "program": "dft", "known_error": "On layered crystals in our tests, it missed measured formation enthalpies by 0.08 eV per atom and volumes by 1.9% on average. Its competing phases and elements may have used any of our builds. Put on one zero, their energies agreed within 0.13 meV per atom in nine of ten, but about one magnetic run in fifty ended in another state."}, "notes": ["In our tests the cohesive energies of Th to Cm missed by up to 1 eV per atom.", "The formation energy is relative to fcc Th, solid I₂ and Cl₂ molecules.", "Thorium has no stable isotope, so this crystal is radioactive.", "r²SCAN+rVV10 can choose the wrong magnetic order, or give one to a crystal that really has none."], "caution": "Some of these results are doubtful; see the notes after them.", "values": {"formation_energy_eV_per_atom": -1.676, "cohesive_energy_eV_per_atom": 4.72, "band_gap_eV": 0.39, "gap_is_direct": false, "least_direct_gap_eV": 0.44, "density_g_per_cm3": 6.79, "volume_Å3_per_atom": 32.13, "magnetic_order": "antiferromagnetic", "kind_of_order_is_decided_in_this_method": false, "net_moment_μB_per_formula_unit": 0.0, "dimensions_of_bonding": 2, "is_polar": false, "nearest_neighbours_Å": {"Th–Cl": 2.89, "Th–I": 3.22}, "neighbours": {"Th": "3 Cl (1 at 2.89 and 2 at 2.92 Å), 3 I at 3.22 Å and 6 Th (2 at 3.68, 2 at 3.78 and 2 at 3.79 Å) [ThCl₃I₃ octahedron, angles 72 to 108°]", "I": "3 Th at 3.22 Å", "Cl": "3 Th (1 at 2.89 and 2 at 2.92 Å)"}, "energy_above_hull_meV_per_atom": null}, "structure": {"cell": {"a": 6.436, "b": 3.783, "c": 7.95, "beta": 95.12}, "sites": [["Th", "2e", 0.2452, 0.25, 0.5006], ["I", "2e", 0.6193, 0.25, 0.7988], ["Cl", "2e", 0.8887, 0.25, 0.2514]], "relaxed_in": "r²SCAN+rVV10", "before_relaxation": {"source": "a calculated one from the Alexandria database", "space_group": "P2_1/m", "cell": {"a": 6.443, "b": 3.799, "c": 8.948, "beta": 92.01}, "sites": [["Th", "2e", 0.2453, 0.25, 0.5], ["I", "2e", 0.5987, 0.25, 0.764], ["Cl", "2e", 0.9034, 0.25, 0.2816]]}}, "notes_on_the_results": {"notes": ["A learned potential took the first steps in at least one of the crystal's relaxations, and DFT finished the one that gave this structure. No distortion of lower symmetry was looked for, except any that an order of spins or orbitals brings, so the crystal may be unstable against one.", "The energy above the hull has no value, since the competing phases weren't searched for spins that no one atom holds, which could lower them too. Nor were the elements, so the formation energy may be too low.", "Through its 3 I and 3 Cl, Th shares edges with 6 Th.", "The strongest bonds, judged by their lengths, form layers, and the shortest contact between those is I–Cl at 3.85 Å.", "The magnetic order is undecided, since the lowest states are too close to rank with confidence. The spin density's absolute value adds up to 0.85 μB per formula unit, and the moments within atomic spheres, without their signs, to 0.05. Before it's relaxed, this state lies 21 meV per atom below the one without spin. Another pattern of the spins is too close in energy to rank, so the pattern is in doubt, and with it the bands near the Fermi level. DFT often gives a crystal a spread spin that the real one lacks, so that spin, and any gap that it opens, may not be real.", "The lowest ferrimagnetic state lies 0.8 meV per atom above this one, with the full k-points and before either is relaxed.", "In its magnetic order, a distortion shifts atoms by up to 0.01 Å, which is averaged out in the structure that is given.", "Its gap is called direct or indirect in the zone of the magnetic cell, which is twice as large as the crystal's primitive cell and folds its bands. The calculation leaves out spin–orbit coupling, which may narrow or close its gap. In our tests on 207 iodides, it took 0.2 eV off the gap in the median, and up to 0.5.", "Its bands and formation energy have no values with spin–orbit coupling, since the run with it ended with other moments than the run without, which may or may not be the coupling's doing."]}, "run_times": {"relaxation_and_ground_state": ["The learned potential PET-MAD, first guess at the structure, which DFT may not use (6 atoms): 12 s on 4 vCPUs (AMD EPYC).", "r²SCAN+rVV10 single point, 9 runs (6 atoms): from 6 s (96 k-points, light settings) to 41 s (96 k-points, spin-polarised, light settings) on 4 vCPUs (Intel Xeon), summing to 2.8 min.", "r²SCAN+rVV10 single point, 4 runs (12 atoms, spin-polarised, light settings): from 8 s (50 k-points) to 28 s (48 k-points) on 16 vCPUs, summing to 55 s.", "r²SCAN+rVV10 relaxation, 4 runs (6 atoms): from 7 s (90 k-points, 6 steps) to 21 s (480 k-points, 6 steps) on 16 vCPUs (AMD EPYC), summing to 49 s.", "r²SCAN+rVV10 relaxation (6 atoms, 48 k-points, 6 steps): 19 s on 4 vCPUs (Intel Xeon).", "r²SCAN+rVV10 single point, 3 runs (12 atoms, spin-polarised): from 95 s (240 k-points) to 3.5 min (256 k-points) on 16 vCPUs (Intel Xeon), summing to 7.0 min.", "r²SCAN+rVV10 single point, 24 runs: from 18 s (6 atoms, 96 k-points, light settings) to 3.7 min (6 atoms, 512 k-points, spin-polarised) on 4 vCPUs (Intel Xeon), summing to 26 min.", "r²SCAN+rVV10 relaxation, 2 runs (12 atoms, spin-polarised): 59 s (100 k-points, 7 steps) and 2.1 min (256 k-points, 3 steps) on 16 vCPUs (Intel Xeon).", "r²SCAN+rVV10 relaxation (12 atoms, 48 k-points, spin-polarised, 5 steps): 2.1 min on 4 vCPUs (Intel Xeon).", "r²SCAN+rVV10 single point with band energies, 4 runs (12 atoms, 256 k-points, spin-polarised): from 2.1 min (bands at 69 k-points) to 3.9 min (bands at 198 k-points) on 16 vCPUs (Intel Xeon), summing to 10 min.", "r²SCAN+rVV10 single point with band energies (12 atoms, 32 k-points, bands at 17 k-points, spin-polarised): 1.9 min on 4 vCPUs (Intel Xeon).", "r²SCAN+rVV10+SOC single point with band energies (12 atoms, 32 k-points, bands at 17 k-points): 35 min on 4 vCPUs (Intel Xeon).", "Together these used 10 vCPU-hours."]}}